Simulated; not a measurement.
{"formula": "Sr4CaF10", "space_group": "I4/m", "property": "phonon spectrum", "method": {"name": "harmonic phonons by finite displacements in r²SCAN", "program": "The DFT code for the forces and phonopy 4.13 for the interpolation, with our own scripts for the force constants and sums", "known_error": "In our tests of r²SCAN on insulators without moments, the highest optical frequency at Γ, without any longitudinal shift, was typically 1.3% from the measured one (91 crystals) and the entropy at 298 K 1.2% (62), with nine in ten within about 6 and 4%, but one soft polar mode was 30% too low."}, "notes": ["The force constants are from frozen waves at 4 distinct wavevectors, on a superlattice that is at least 11 Å across.", "The LO–TO splitting is from Born charges and ε∞ found by perturbation theory with r²SCAN.", "The optical frequencies at Γ are without the shift of the longitudinal modes.", "The sums over the modes are given whether or not the crystal survives to each temperature, and leave out anharmonicity and thermal expansion.", "An instability between the calculated wavevectors could be missed, as could a weak one to a uniform strain.", "The Debye temperature is that of a Debye spectrum with the same mean frequency, and can lie far from the usual one, which rests on the sound waves.", "The dispersion's lines are in the reciprocal axes of the conventional cell, and run from Γ up to the wave that doubles the primitive cell. A point with * is interpolated, which is least sure for the lowest branches, and can make a real mode imaginary. At ζ = 0 the longitudinal modes have their shift for that direction.", "Wavevectors q are in the reciprocal axes of the conventional cell. After ≡ comes the shortest equivalent one.", "The remaining notes are on the crystal's structure and ground state.", "The gap of a halide in r²SCAN is typically 25 to 35% too narrow, by our tests."], "values": {"has_imaginary_modes": false, "highest_frequency_cm-1": 405, "optical_frequencies_at_gamma_cm-1": [123, 124, 138, 138, 139, 143, 143, 163, 174, 181, 181, 186, 187, 195, 196, 197, 197, 211, 211, 215, 224, 226, 228, 228, 237, 252, 252, 260, 260, 273, 281, 296, 296, 297, 308, 308, 312, 315, 345, 350, 352, 352], "highest_longitudinal_frequency_at_gamma_cm-1": 405, "frequencies_at_zone_boundary_cm-1": {"q = (1/2, 1/2, 0)": [70, 73, 79, 79, 123, 128, 128, 131, 136, 142, 156, 159, 171, 172, 186, 188, 189, 194, 194, 200, 211, 216, 221, 227, 228, 234, 240, 245, 257, 267, 270, 275, 289, 290, 294, 298, 299, 302, 310, 311, 345, 348, 364, 376, 391], "q = (1/2, 0, 1/2)": [88, 95, 96, 97, 100, 112, 113, 129, 140, 154, 157, 179, 180, 192, 195, 206, 209, 211, 212, 212, 224, 232, 236, 238, 242, 245, 249, 257, 259, 261, 263, 267, 268, 280, 282, 298, 298, 303, 309, 310, 319, 341, 346, 361, 372], "q = (0, 0, 1) ≡ (1, 0, 0)": [95, 97, 97, 98, 104, 107, 107, 125, 137, 137, 153, 168, 170, 183, 183, 194, 194, 205, 206, 208, 208, 213, 213, 223, 226, 229, 229, 232, 232, 240, 288, 288, 290, 294, 294, 295, 296, 304, 304, 304, 361, 369, 373, 375, 375]}, "dispersion_cm-1": {"(ζ, 0, 0)": {"ζ = 0": [0, 0, 0, 123, 124, 138, 138, 139, 143, 143, 163, 174, 181, 181, 186, 187, 195, 196, 197, 197, 211, 215, 216, 224, 226, 228, 237, 249, 252, 260, 260, 273, 281, 296, 296, 297, 306, 308, 312, 315, 345, 350, 351, 352, 405], "ζ = 1/2*": [53, 55, 98, 103, 108, 114, 125, 134, 141, 151, 152, 162, 174, 179, 183, 184, 199, 200, 203, 205, 206, 213, 219, 221, 222, 228, 229, 249, 250, 260, 277, 279, 284, 294, 296, 298, 301, 303, 308, 310, 349, 352, 357, 373, 395], "ζ = 1": [95, 97, 97, 98, 104, 107, 107, 125, 137, 137, 153, 168, 170, 183, 183, 194, 194, 205, 206, 208, 208, 213, 213, 223, 226, 229, 229, 232, 232, 240, 288, 288, 290, 294, 294, 295, 296, 304, 304, 304, 361, 369, 373, 375, 375]}, "(ζ, ζ, 0)": {"ζ = 0": [0, 0, 0, 123, 124, 138, 138, 139, 143, 143, 163, 174, 181, 181, 186, 187, 195, 196, 197, 197, 211, 215, 216, 224, 226, 228, 237, 249, 252, 260, 260, 273, 281, 296, 296, 297, 306, 308, 312, 315, 345, 350, 351, 352, 405], "ζ = 1/4*": [38, 40, 71, 105, 111, 120, 136, 140, 145, 146, 160, 173, 174, 179, 182, 185, 187, 201, 203, 205, 212, 215, 217, 223, 224, 233, 236, 241, 253, 254, 274, 282, 288, 291, 296, 296, 301, 303, 310, 315, 343, 348, 360, 363, 400], "ζ = 1/2": [70, 73, 79, 79, 123, 128, 128, 131, 136, 142, 156, 159, 171, 172, 186, 188, 189, 194, 194, 200, 211, 216, 221, 227, 228, 234, 240, 245, 257, 267, 270, 275, 289, 290, 294, 298, 299, 302, 310, 311, 345, 348, 364, 376, 391]}, "(0, 0, ζ)": {"ζ = 0": [0, 0, 0, 123, 124, 138, 138, 139, 143, 143, 163, 174, 181, 181, 186, 187, 195, 196, 197, 197, 211, 211, 216, 224, 228, 228, 237, 252, 252, 260, 260, 270, 281, 296, 296, 297, 308, 308, 312, 315, 345, 350, 352, 352, 405], "ζ = 1/2*": [81, 81, 103, 107, 107, 116, 120, 125, 140, 140, 153, 175, 195, 195, 199, 206, 208, 208, 214, 222, 222, 222, 229, 234, 243, 243, 249, 249, 253, 258, 266, 266, 271, 272, 296, 296, 303, 303, 305, 308, 339, 339, 339, 341, 388], "ζ = 1": [95, 97, 97, 98, 104, 107, 107, 125, 137, 137, 153, 168, 170, 183, 183, 194, 194, 205, 206, 208, 208, 213, 213, 223, 226, 229, 229, 232, 232, 240, 288, 288, 290, 294, 294, 295, 296, 304, 304, 304, 361, 369, 373, 375, 375]}}, "density_of_states": {"bin_width_cm-1": 25, "percent_of_modes": [0, 1, 2, 5, 8, 7, 5, 10, 14, 11, 8, 12, 7, 4, 5, 2, 0]}, "mean_frequency_cm-1": 224, "mean_frequency_by_element_cm-1": {"Sr": 152, "Ca": 208, "F": 254}, "debye_temperature_of_the_mean_frequency_K": 429, "widest_gap_cm-1": 0, "zero_point_energy_meV_per_atom": 41.6, "vibrational_free_energy_meV_per_atom": {"50 K": 41, "100 K": 39, "200 K": 27, "298 K": 4, "600 K": -107, "1000 K": -313}, "vibrational_entropy_J_per_K_mol_atoms": {"50 K": 1.5, "100 K": 6.6, "200 K": 17.8, "298 K": 26.4, "600 K": 42.8, "1000 K": 55.3}, "isochoric_heat_capacity_J_per_K_mol_atoms": {"50 K": 3.7, "100 K": 11.8, "200 K": 19.9, "298 K": 22.4, "600 K": 24.3, "1000 K": 24.7}, "isochoric_specific_heat_at_298_K_J_per_g_K": 0.58, "mean_on_site_force_constant_N_per_m": {"Sr": 140, "Ca": 113, "F": 77}, "rms_displacement_along_one_axis_at_298_K_Å": {"Sr": 0.081, "Ca": 0.086, "F": 0.1}, "rms_displacement_along_one_axis_at_0_K_Å": {"Sr": 0.039, "Ca": 0.048, "F": 0.063}, "rms_displacement_by_axis_at_298_K_Å": {"Sr": {"c": 0.081, "perpendicular to c": 0.081}, "Ca": {"c": 0.085, "perpendicular to c": 0.086}, "F": {"c": 0.1, "perpendicular to c": 0.1}}}, "structure": {"cell": {"a": 9.046, "c": 5.725}, "sites": [["Sr", "8h", 0.2021, 0.3993, 0], ["Ca", "2a", 0, 0, 0], ["F", "4d", 0, 0.5, 0.25], ["F", "16i", 0.0975, 0.194, 0.2422]], "relaxed_in": "r²SCAN", "starting_structure": "a calculated one from the Alexandria database"}, "ground_state": {"method": "r²SCAN", "program": "dft", "energy_above_hull_meV_per_atom": 8, "magnetic_order": "none"}, "notes_on_the_results": {"notes": ["The zone's boundary is listed only where a wave doubles the cell. The softest mode there has 69% of its kinetic energy on Sr and 31% on F, and moves the atoms mostly along c.", "The spectrum has no gap wider than 6 cm⁻¹."]}, "run_times": {"this_property": ["r²SCAN single point, 15 runs (15 atoms, 4×4×4 k-mesh): 12 to 26 s each on 4 vCPUs (AMD EPYC), summing to 5.7 min.", "r²SCAN single point, 45 runs (30 atoms, 32 k-points): 11 to 16 s each on 16 vCPUs (AMD EPYC), summing to 9.9 min.", "r²SCAN DFPT permittivity and Born charges with their ground state (15 atoms, 45 k-points, further k-points of its own for the field's response): 11 s on 16 vCPUs (AMD EPYC).", "phonopy, phonon spectrum and thermal properties from given force constants (15 atoms): 7 s on 4 vCPUs (AMD EPYC).", "phonopy, phonon density of states from given force constants (15 atoms): 4 s on 4 vCPUs (AMD EPYC).", "phonopy, phonon dispersion from given force constants (15 atoms): 2 s on 4 vCPUs (AMD EPYC).", "Together these used 3.1 vCPU-hours."]}}